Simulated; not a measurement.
{"formula": "Ni2RuPt", "space_group": "I-4m2", "property": "relaxed structure and formation energy", "method": {"name": "r²SCAN", "program": "dft", "known_error": "On magnetic metals in our tests, it missed measured formation enthalpies by 0.08 eV per atom and volumes by 2% on average. Its competing phases and elements may have used any of our builds. Put on one zero, their energies agreed within 0.13 meV per atom in nine of ten, but about one magnetic run in fifty ended in another state."}, "notes": ["A learned potential took the relaxation's first steps, and DFT finished it. No distortion of lower symmetry was looked for, except any that an order of spins or orbitals brings, so the crystal may be unstable against one.", "The values with spin–orbit coupling rest on a further run, with no atom moved and the spins started along c. All the others leave it out.", "The hull is built from a list of measured and predicted phases of these elements, in the same method. Most of those were relaxed by a learned potential and then loosely by DFT, which in a few left the potential's cell as it was.", "In our tests the cohesive energies of 22 transition metals missed by 0.4 eV per atom on average, and a compound carries its elements' errors in proportion.", "The states at the Fermi level are averaged over about 0.1 eV.", "A label such as Ni1 counts that element's sites, in the structure's order.", "The formation energy is relative to ferromagnetic fcc Ni, hcp Ru and fcc Pt.", "Our list of phases has no other structure of this formula, so none was compared."], "caution": "Some of these results are doubtful; see the notes after them.", "structure": {"cell": {"a": 3.649, "c": 7.519}, "sites": [["Ni", "2a", 0, 0, 0], ["Ni", "2c", 0, 0.5, 0.25], ["Ru", "2b", 0, 0, 0.5], ["Pt", "2d", 0, 0.5, 0.75]], "relaxed_in": "r²SCAN", "before_relaxation": {"source": "a calculated one from the Alexandria database", "space_group": "I-4m2", "cell": {"a": 3.683, "c": 7.591}, "sites": [["Ni", "2a", 0, 0, 0], ["Ni", "2c", 0, 0.5, 0.25], ["Ru", "2b", 0, 0, 0.5], ["Pt", "2d", 0, 0.5, 0.75]]}}, "values": {"formation_energy_eV_per_atom": 0.038, "energy_above_hull_meV_per_atom": 116, "cohesive_energy_eV_per_atom": 5.28, "band_gap_eV": 0.0, "states_at_fermi_level_per_eV_per_atom": 1.14, "unenhanced_sommerfeld_coefficient_mJ_per_K2_per_mol_of_atoms": 2.68, "density_g_per_cm3": 13.72, "volume_Å3_per_atom": 12.52, "magnetic_order": "ferromagnetic", "kind_of_order_is_decided_in_this_method": true, "net_moment_μB_per_formula_unit": 1.35, "formation_energy_with_spin_orbit_eV_per_atom": 0.034, "band_gap_with_spin_orbit_eV": 0.0, "states_at_fermi_level_with_spin_orbit_per_eV_per_atom": 1.17, "dimensions_of_bonding": 3, "is_polar": false, "nearest_neighbours_Å": {"Ni–Pt": 2.58, "Ni–Ru": 2.58}, "neighbours": {"Ni1": "4 Ru at 2.58 Å, 4 Ni at 2.62 Å and 4 Pt at 2.62 Å [cuboctahedron]", "Ni2": "4 Pt at 2.58 Å, 4 Ni at 2.62 Å and 4 Ru at 2.62 Å [cuboctahedron]", "Ru": "8 Ni (4 at 2.58 and 4 at 2.62 Å) and 4 Pt at 2.62 Å [cuboctahedron]", "Pt": "8 Ni (4 at 2.58 and 4 at 2.62 Å) and 4 Ru at 2.62 Å [cuboctahedron]"}, "shortest_distances_of_other_pairs_Å": {"Ru–Ru": 3.65, "Pt–Pt": 3.65}, "lowest_mixture_of_other_formulas": [{"formula": "Ni3Pt", "space_group": "Pm-3m", "share_of_atoms": 0.5, "formation_energy_eV_per_atom": -0.09, "structure_is_from": "the Materials Project"}, {"formula": "NiPt", "space_group": "P4/mmm", "share_of_atoms": 0.25, "formation_energy_eV_per_atom": -0.132, "structure_is_from": "the Materials Project"}, {"formula": "Ru", "share_of_atoms": 0.25}], "energy_above_that_mixture_meV_per_atom": 116}, "notes_on_the_results": {"notes": ["DFT often gives a metal weak moments that the real one lacks, so this one's may not be real."]}, "run_times": {"relaxation_and_ground_state": ["The learned potential PET-OMat, first guess at the structure, which DFT may not use (4 atoms): 7 s on 4 vCPUs (AMD EPYC).", "r²SCAN single point, 9 runs: from 7 s (4 atoms, 200 k-points, spin-polarised) to 39 s (8 atoms, 432 k-points, spin-polarised, light settings) on 4 vCPUs (Intel Xeon), summing to 2.9 min.", "r²SCAN single point, 5 runs (8 atoms, spin-polarised, light settings): from 14 s (512 k-points) to 26 s (432 k-points) on 16 vCPUs (AMD EPYC), summing to 96 s.", "r²SCAN relaxation (4 atoms, 800 k-points, spin-polarised, 4 steps): 18 s on 4 vCPUs (AMD EPYC).", "r²SCAN relaxation (4 atoms, 4,500 k-points, spin-polarised, 5 steps): 17 s on 16 vCPUs (AMD EPYC).", "r²SCAN single point, 3 runs (8 atoms, spin-polarised): from 74 s (512 k-points, light settings) to 2.0 min (2,250 k-points) on 16 vCPUs (AMD EPYC), summing to 4.8 min.", "r²SCAN relaxation, 2 runs (8 atoms, 384 k-points, spin-polarised, 5 steps): 1.9 min each on 16 vCPUs (AMD EPYC).", "r²SCAN single point with band energies (4 atoms, 4,500 k-points, bands at 336 k-points, spin-polarised): 28 s on 16 vCPUs (Intel Xeon).", "r²SCAN single point with density of states (4 atoms, 3,456 k-points, spin-polarised): 18 s on 16 vCPUs (AMD EPYC).", "r²SCAN+SOC single point with density of states (4 atoms, 3,456 k-points): 44 s on 16 vCPUs (AMD EPYC).", "Together these used 3.4 vCPU-hours."]}}